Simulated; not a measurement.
{"formula": "BaSr2MgSi2O8", "space_group": "P-3m1", "property": "lattice thermal conductivity", "of": {"temperature_K": 300}, "method": {"name": "the phonons' Boltzmann equation with three-phonon, four-phonon and isotope scattering, and wave-like tunnelling between branches, on forces from r²SCAN", "program": "The DFT code, phono3py 4.13 and FourPhonon 1.3, with our own scripts for the force constants", "known_error": "In our test of r²SCAN near 300 K on 44 crystals that are bonded in three dimensions, it lay typically 13% above single crystals' measured values and 50% above polycrystals', and one in ten was off by a factor of 2."}, "notes": ["The crystal is taken as perfectly ordered, and any mixing of its elements on one kind of site, as in a solid solution, would usually lower the conductivity, and greatly if their masses differ widely.", "The conductivity is a mean over directions, for the perfect lattice as it is at 0 K, whether or not that survives to this temperature.", "The force constants were fitted to the forces in 86 randomly displaced supercells, with Born charges found by perturbation theory with r²SCAN.", "The strongest bonds set the cubic forces' share, which says little of a loosely held atom.", "The carriers' medians are weighted by the heat that each mode carries, and that of the free path needn't be the product of the other two. These medians follow whichever modes still carry the heat, so more scattering can raise them.", "Branches are counted from the lowest at each wavevector.", "The phonons' mesh has 567 wavevectors, and a listed mode's share of the heat is that of all its equivalent wavevectors together. The modes nearest Γ also stand for the longer waves that the mesh misses, so their shares, and those of the lowest frequencies, depend on the mesh. The four-phonon rates are sampled at random, so the lifetime and share of a mode that is scattered mostly that way can be far off.", "Tunnelling between branches is in the conductivity, and is left out of the shares of the heat and of the medians.", "The grains' walls are taken to scatter every phonon. The values by axis within one grain have the bulk crystal's tunnelling.", "An element's sites are numbered in the order in which the structure lists them.", "Wavevectors q are in the reciprocal axes of the conventional cell.", "The remaining notes are on the crystal's structure and ground state.", "The gap in r²SCAN is typically 20 to 30% too narrow, by our tests."], "structure": {"cell": {"a": 5.495, "c": 7.02}, "sites": [["Ba", "1a", 0, 0, 0], ["Sr", "2d", "1/3", "2/3", 0.3381], ["Mg", "1b", 0, 0, 0.5], ["Si", "2d", "1/3", "2/3", 0.7706], ["O", "2d", "1/3", "2/3", 0.9988], ["O", "6i", 0.1751, 0.8249, 0.6771]], "relaxed_in": "r²SCAN", "starting_structure": "a calculated one from the Materials Project"}, "values": {"conductivity_W_per_m_K": 2.8, "conductivity_by_axis_W_per_m_K": {"a": 2.8, "b": 2.8, "c": 3.0}, "isotopically_pure_conductivity_W_per_m_K": 2.9, "conductivity_in_100_nm_grains_W_per_m_K": 2.4, "conductivity_by_axis_within_one_100_nm_grain_W_per_m_K": {"a": 2.3, "b": 2.3, "c": 2.6}, "frequency_below_which_heat_is_carried_in_100_nm_grains_cm-1": {"50%": 129, "90%": 351}, "percent_of_heat_by_the_lowest_three_branches_in_100_nm_grains": 37, "lattice_thermal_diffusivity_mm2_per_s": 1.2, "isochoric_heat_capacity_MJ_per_m3_K": 2.33, "heat_carriers": {"median_free_path_nm": 4.4, "median_speed_km_per_s": 2.7, "median_lifetime_ps": 2.1, "percent_of_heat_capacity_that_carries_half_the_heat": 3.0}, "frequency_below_which_heat_is_carried_cm-1": {"50%": 97, "90%": 321}, "percent_of_heat_by_frequency_cm-1": {"0 to 50": 31, "50 to 100": 20, "100 to 150": 13, "150 to 200": 14, "200 to 250": 9, "250 to 300": 2, "300 to 350": 2, "350 to 400": 3, "400 to 450": 2, "over 450": 4}, "percent_of_heat_by_branch": {"1": 14, "2": 18, "3": 15, "4": 5, "5": 2, "6": 2, "7 to 42": 44}, "modes_that_carry_the_most_heat": [{"branch": 3, "at": "q = (1/9, 0, 0)", "equivalent_wavevectors": 6, "frequency_cm-1": 48, "speed_km_per_s": 5.6, "lifetime_ps": 11, "percent_of_heat": 6.5}, {"branch": 1, "at": "q = (1/9, 0, 0)", "equivalent_wavevectors": 6, "frequency_cm-1": 28, "speed_km_per_s": 3.5, "lifetime_ps": 26, "percent_of_heat": 6.0}, {"branch": 2, "at": "q = (1/9, 0, 0)", "equivalent_wavevectors": 6, "frequency_cm-1": 28, "speed_km_per_s": 3.3, "lifetime_ps": 18, "percent_of_heat": 3.6}, {"branch": 2, "at": "q = (1/9, 0, 1/7)", "equivalent_wavevectors": 6, "frequency_cm-1": 43, "speed_km_per_s": 3.8, "lifetime_ps": 11, "percent_of_heat": 2.3}, {"branch": 2, "at": "q = (0, 1/9, 1/7)", "equivalent_wavevectors": 6, "frequency_cm-1": 44, "speed_km_per_s": 3.8, "lifetime_ps": 10, "percent_of_heat": 2.3}, {"branch": 3, "at": "q = (0, 1/9, 1/7)", "equivalent_wavevectors": 6, "frequency_cm-1": 65, "speed_km_per_s": 5.6, "lifetime_ps": 4.2, "percent_of_heat": 2.0}, {"branch": 2, "at": "q = (0, 0, 1/7)", "equivalent_wavevectors": 2, "frequency_cm-1": 24, "speed_km_per_s": 3.3, "lifetime_ps": 31, "percent_of_heat": 2.0}, {"branch": 1, "at": "q = (0, 0, 1/7)", "equivalent_wavevectors": 2, "frequency_cm-1": 24, "speed_km_per_s": 3.3, "lifetime_ps": 31, "percent_of_heat": 2.0}], "heat_capacity_weighted_anharmonic_linewidth_percent_of_frequency": 2.9, "cubic_forces_at_classical_thermal_displacements_percent_of_harmonic": 14, "four_phonon_percent_of_heat_carrying_phonons_scattering": 21, "tunnelling_percent_of_conductivity": 15}, "ground_state": {"method": "r²SCAN", "program": "dft", "energy_above_hull_meV_per_atom": 0, "magnetic_order": "none"}, "notes_on_the_results": {"notes": ["The conductivity would be 32% higher without four-phonon scattering, and 1% lower in the relaxation-time approximation.", "Our own correction for the longest sound waves, which phono3py's mesh samples poorly, gives 11% of the conductivity.", "Tunnelling isn't calculated again for the mean values without four-phonon scattering, with one isotope of each element and in grains, but is held at 0.44 W/(m K).", "By the fitted force constants, the lowest optical mode at Γ is 73 cm⁻¹, moving the atoms mostly perpendicular to c, with 62% of its kinetic energy on Ba and 27% on O (22% on O1); and the lowest mode of the waves that double the cell, at A, is 42 cm⁻¹, moving the atoms mostly perpendicular to c, with 72% of its kinetic energy on Ba and 24% on O (15% on O2).", "A separate calculation of its harmonic spectrum, by frozen waves, found no imaginary mode at its own wavevectors."]}, "run_times": {"this_property": ["Drawing of randomly displaced supercells: 2 s on 4 vCPUs (AMD EPYC).", "r²SCAN single point, 58 runs: from 7 s (70 atoms, 4 k-points) to 13 s (70 atoms, 6 k-points) on 16 vCPUs (AMD EPYC), summing to 9.3 min.", "r²SCAN single point, 32 runs: from 12 s (42 atoms, 2×2×2 k-mesh) to 27 s (56 atoms, 6 k-points) on 4 vCPUs (AMD EPYC), summing to 10 min.", "r²SCAN DFPT permittivity and Born charges with their ground state (14 atoms, 72 k-points, further k-points of its own for the field's response): 10 s on 16 vCPUs (AMD EPYC).", "phono3py and FourPhonon, phonon Boltzmann transport with three-phonon scattering and randomly sampled four-phonon processes, after a fit of force constants to given forces (14 atoms, 567 three-phonon q-points): 3.7 min on 16 vCPUs (AMD EPYC).", "Together these used 4.2 vCPU-hours."]}}